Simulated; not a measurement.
{"formula": "Ni2CuZn6", "space_group": "P-3m1", "property": "electric field gradients and quadrupole couplings", "method": {"name": "r²SCAN", "program": "our DFT code", "known_error": "In our tests on 74 crystals, 83 quadrupole couplings of various elements lay typically 10% from the measured ones, and within 25% four times in five, though small ones can be far off."}, "notes": ["The gradients are for atoms at rest. Vzz is the tensor's principal value of largest size. A coupling is the size of eQVzz/h, for the isotope's tabulated quadrupole moment Q (Stone, IAEA, INDC(NDS)-0833, 2021). A site's number counts its element's sites in the structure's order.", "The gradient at Ni is less sure than the known error says. In our repeats of gradients over 0.3 × 10²¹ V/m² that passed our other checks, our DFT code's and VASP's sizes differed by over a quarter at 17 of 48 sites of Ni and 12 of 44 of Ir, against 4% of all others."], "caution": "Some of these results are doubtful; see the notes after them.", "structure": {"cell": {"a": 4.115, "c": 7.667}, "sites": [["Ni", "2d", "1/3", "2/3", 0.232], ["Cu", "1a", 0, 0, 0], ["Zn", "2c", 0, 0, 0.3171], ["Zn", "2d", "1/3", "2/3", 0.563], ["Zn", "2d", "1/3", "2/3", 0.9003]], "relaxed_in": "r²SCAN", "starting_structure": "a calculated one from the Alexandria database"}, "values": {"sites": {"Ni": {"Vzz_1e21_V_per_m2": -0.45, "asymmetry": 0.0, "isotope": "61Ni", "quadrupole_coupling_size_MHz": 1.78, "highest_NQR_line_MHz": 0.889}, "Cu": {"Vzz_1e21_V_per_m2": 0.27, "asymmetry": 0.0, "Vzz_axis": "along c (towards a neighbouring Zn)", "isotope": "63Cu", "quadrupole_coupling_size_MHz": 1.41, "highest_NQR_line_MHz": 0.707}, "Zn1": {"Vzz_1e21_V_per_m2": 3.03, "asymmetry": 0.0, "isotope": "67Zn", "quadrupole_coupling_size_MHz": 8.94, "highest_NQR_line_MHz": 2.68}, "Zn2": {"Vzz_1e21_V_per_m2": -2.12, "asymmetry": 0.0, "isotope": "67Zn", "quadrupole_coupling_size_MHz": 6.25, "highest_NQR_line_MHz": 1.88}, "Zn3": {"Vzz_1e21_V_per_m2": 0.48, "asymmetry": 0.0, "isotope": "67Zn", "quadrupole_coupling_size_MHz": 1.41, "highest_NQR_line_MHz": 0.423}}}, "ground_state": {"method": "r²SCAN", "program": "our DFT code", "energy_above_hull_meV_per_atom": 52, "magnetic_order": "none"}, "notes_on_the_results": {"notes": ["At Cu, a coarser mesh of k-points changes the gradient by 10%.", "By Löwdin's projections, Cu's d orbitals hold 9.83 electrons, and dxy + dx²−y² − (dxz + dyz)/2 − dz² is 0.00, with z along the axis of Vzz. These counts move charge from anions to cations, so they compare only between sites with like neighbours, and to about 0.03 electron. A positive imbalance makes Vzz more positive, but uneven p orbitals, which aren't counted, often outweigh it.", "At Ni, Zn1, Zn2 and Zn3, a coarser mesh of k-points may change the gradient by up to a quarter, or by 0.04 × 10²¹ V/m² where it is small."]}, "run_times": {"this_property": ["Our DFT code, r²SCAN single point with electric field gradients, 2 runs (9 atoms): 17 s (1,944 k-points) and 23 s (4,400 k-points) on 16 vCPUs (AMD EPYC).", "Our DFT code, r²SCAN single point (9 atoms, 972 k-points): 38 s on 4 vCPUs (AMD EPYC).", "Together these used 13 vCPU-minutes."]}}